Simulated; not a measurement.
{"series": "CH3C(C)N* → CH3CC* + N*, on the clean faces of conductors", "what_changes": "the face", "about": "These values are gathered from the members' own records, and the series may have further members that aren't given here. A pair of members is compared in the methods that have both. The methods disagree on it if two put it in opposite orders, each by more than any stated margin, and it's otherwise too close to tell if one is within that margin. Signs are counted likewise. A percentage is null where the mean size is within the margin. Agreement between methods doesn't show that they're right.", "quantities": [{"quantity": "the reaction's energy, in eV", "methods_and_checks": ["Plane-wave PAW DFT. rev-vdW-DF2 made the structures and vibrations, from starts that learned potentials proposed, and r²SCAN+rVV10, optB88-vdW and RPBE are single points on those structures. optB88-vdW is close kin to rev-vdW-DF2, so their agreement shows little, and RPBE has no dispersion, so it binds large fragments too weakly. A star marks what is adsorbed. Each fragment is alone in its cell on a clean face, where a film that grows is crowded and rough. Energies are electronic, with no zero-point energy unless they say so. Against 9 binding energies of H, O and small molecules on Ru, Rh and Ir, derived from measurements, the mean absolute error was 0.33 eV (29% of the mean size) in rev-vdW-DF2, 0.49 (43%) in r²SCAN+rVV10, 0.33 (29%) in optB88-vdW and 0.29 (25%) in RPBE. In rev-vdW-DF2, all of them were too strong. RPBE's error is mostly that of NH₃ and two alkanes, which it binds too weakly or not at all. In rev-vdW-DF2, 7 differences between them of over 0.2 eV (0.61 on average) were 25% off, and 100% had the right sign. So rev-vdW-DF2 missed our pass mark (0.2 eV and 25%, with differences under 50% off and 85% right in sign). Trends between faces are barely tested. No measured case had a halogen, a precursor or a large ligand, or was on Mo or a compound."], "members": [{"member": "Co(0001)", "rev-vdW-DF2": -0.26, "r²SCAN+rVV10": -0.07, "optB88-vdW": -0.25, "RPBE": -0.13}, {"member": "Mo(321)", "rev-vdW-DF2": -0.82, "r²SCAN+rVV10": -0.95, "optB88-vdW": -0.77, "RPBE": -0.64}, {"member": "NiAl(110)", "rev-vdW-DF2": 0.04, "r²SCAN+rVV10": -0.06, "optB88-vdW": 0.0, "RPBE": 0.15}], "agreement": {"margin": 0.05, "all methods but RPBE": {"on_each_member's_sign": {"agree": 2, "disagree": 0, "too_close_to_tell": 1}, "on_each_pair's_order": {"agree": 2, "disagree": 0, "too_close_to_tell": 1}}, "all methods": {"on_each_member's_sign": {"agree": 2, "disagree": 1}, "on_each_pair's_order": {"agree": 2, "disagree": 0, "too_close_to_tell": 1}}, "r²SCAN+rVV10 against rev-vdW-DF2": {"on_each_member's_sign": {"agree": 2, "disagree": 0, "too_close_to_tell": 1}, "on_each_pair's_order": {"agree": 2, "disagree": 0, "too_close_to_tell": 1}, "mean_difference": -0.0133, "mean_absolute_difference_as_percent_of_the_mean_size": 37.5, "mean_absolute_difference_in_changes_between_members_as_percent_of_their_mean_size": 37.2}, "optB88-vdW against rev-vdW-DF2": {"on_each_member's_sign": {"agree": 2, "disagree": 0, "too_close_to_tell": 1}, "on_each_pair's_order": {"agree": 3, "disagree": 0}, "mean_difference": 0.00667, "mean_absolute_difference_as_percent_of_the_mean_size": 8.9, "mean_absolute_difference_in_changes_between_members_as_percent_of_their_mean_size": 10.5}, "RPBE against rev-vdW-DF2": {"on_each_member's_sign": {"agree": 2, "disagree": 0, "too_close_to_tell": 1}, "on_each_pair's_order": {"agree": 3, "disagree": 0}, "mean_difference": 0.14, "mean_absolute_difference_as_percent_of_the_mean_size": 37.5, "mean_absolute_difference_in_changes_between_members_as_percent_of_their_mean_size": 8.1}}}, {"quantity": "the barrier, as the rise from the reactants to the highest of them, the top and the products, in eV", "methods_and_checks": ["Plane-wave PAW DFT. rev-vdW-DF2 made the structures and vibrations, from starts that learned potentials proposed, and r²SCAN+rVV10, optB88-vdW and RPBE are single points on those structures. optB88-vdW is close kin to rev-vdW-DF2, so their agreement shows little, and RPBE has no dispersion, so it binds large fragments too weakly. A star marks what is adsorbed. Each fragment is alone in its cell on a clean face, where a film that grows is crowded and rough. Energies are electronic, with no zero-point energy unless they say so. Against 15 barriers of small molecules on Ru, Rh, Ir and NiAl, derived from measurements (three are those of functionals that match molecular beams, one of them RPBE), the mean absolute error was 0.41 eV (46% of the mean size) in rev-vdW-DF2, 0.50 (55%) in r²SCAN+rVV10, 0.35 (39%) in optB88-vdW and 0.16 (18%) in RPBE. On average rev-vdW-DF2 put the 7 from the gas 0.56 eV (77%) too low, the 5 splittings on the surface 0.29 eV (31%) too low and the 3 recombinations 0.28 eV (22%) too high. In rev-vdW-DF2, 29 differences between them of over 0.2 eV (0.87 on average) were 58% off, and 86% had the right sign. So rev-vdW-DF2 missed our pass mark (0.2 eV and 25%, with differences under 50% off and 85% right in sign). RPBE met it. Trends between faces are barely tested. No measured case had a halogen, a precursor or a large ligand, or was on Mo or a silicide."], "members": [{"member": "Co(0001)", "rev-vdW-DF2": 0.92, "r²SCAN+rVV10": 1.08, "optB88-vdW": 0.89, "RPBE": 0.94}, {"member": "Mo(321)", "rev-vdW-DF2": 0.82, "r²SCAN+rVV10": 0.94, "optB88-vdW": 0.91, "RPBE": 1.11}, {"member": "NiAl(110)", "rev-vdW-DF2": 1.23, "r²SCAN+rVV10": 1.27, "optB88-vdW": 1.18, "RPBE": 1.2}], "agreement": {"margin": 0.05, "all methods but RPBE": {"on_each_member's_sign": {"agree": 3, "disagree": 0}, "on_each_pair's_order": {"agree": 2, "disagree": 0, "too_close_to_tell": 1}}, "all methods": {"on_each_member's_sign": {"agree": 3, "disagree": 0}, "on_each_pair's_order": {"agree": 2, "disagree": 1}}, "r²SCAN+rVV10 against rev-vdW-DF2": {"on_each_member's_sign": {"agree": 3, "disagree": 0}, "on_each_pair's_order": {"agree": 3, "disagree": 0}, "mean_difference": 0.107, "mean_absolute_difference_as_percent_of_the_mean_size": 10.8, "mean_absolute_difference_in_changes_between_members_as_percent_of_their_mean_size": 29.3}, "optB88-vdW against rev-vdW-DF2": {"on_each_member's_sign": {"agree": 3, "disagree": 0}, "on_each_pair's_order": {"agree": 2, "disagree": 0, "too_close_to_tell": 1}, "mean_difference": 0.00333, "mean_absolute_difference_as_percent_of_the_mean_size": 5.7, "mean_absolute_difference_in_changes_between_members_as_percent_of_their_mean_size": 34.1}, "RPBE against rev-vdW-DF2": {"on_each_member's_sign": {"agree": 3, "disagree": 0}, "on_each_pair's_order": {"agree": 2, "disagree": 1}, "mean_difference": 0.0933, "mean_absolute_difference_as_percent_of_the_mean_size": 11.4, "mean_absolute_difference_in_changes_between_members_as_percent_of_their_mean_size": 78.0}}}]}